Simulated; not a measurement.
{"formula": "SrAg2GeSe2S2", "space_group": "C2", "property": "refractive index and optical absorption", "method": {"name": "r²SCAN by independent particles, moved to HSE06's gap, without excitons, local fields, phonons or spin–orbit coupling", "program": "dft", "known_error": "In our tests on 54 crystals with direct gaps over 1.2 eV, it missed the refractive index measured below the gap by 3% on average, while Abbe numbers were about a quarter too high, and absorption near the edge was often only half the measured."}, "notes": ["The onsets share the error of HSE06's gap. In our tests on 80 compounds of Cu or Ag, HSE06 missed the measured gap by 0.35 eV on average, and was usually too narrow.", "Coordinates of k are in the reciprocal axes of the conventional cell.", "The remaining notes are on the crystal's structure and ground state.", "r²SCAN puts Cu's and Ag's filled d levels too high, so such a compound's gap is typically 0.6 to 1.1 eV too narrow, and can close."], "caution": "Some of these results are doubtful; see the notes after them.", "values": {"refractive_index_at_long_wavelengths": 2.54, "electronic_permittivity": 6.43, "refractive_index_at_589_nm": 2.75, "refractive_index_at_589_nm_by_polarisation": {"nearly perpendicular to the bc plane": 2.57, "at 9° from c": 2.82, "along b": 2.86}, "birefringence_at_long_wavelengths": 0.203, "birefringence_at_589_nm": 0.288, "abbe_number": null, "onset_of_direct_absorption_at_1_per_μm_eV": 2.44, "onset_above_band_gap_eV": 1.34, "onset_of_direct_absorption_at_10_per_μm_eV": 3.12, "direct_absorption_at_589_nm_per_μm": 0.46, "efficiency_of_an_ideal_solar_cell_0.5_μm_thick_by_direct_absorption_percent": 9.3}, "structure": {"cell": {"a": 10.481, "b": 6.945, "c": 7.131, "beta": 131.74}, "sites": [["Ag", "4c", 0.1929, 0, 0.6766], ["Sr", "2a", 0, 1.0054, 0], ["Ge", "2b", 0, 0.4947, 0.5], ["Se", "4c", 0.1655, 0.6952, 0.8589], ["S", "4c", 0.1682, 0.3133, 0.4857]], "relaxed_in": "r²SCAN", "starting_structure": "a calculated one from the Open Quantum Materials Database"}, "ground_state": {"method": "r²SCAN", "program": "dft", "energy_above_hull_meV_per_atom": 7, "magnetic_order": "none"}, "notes_on_the_results": {"notes": ["Every transition is moved up by 0.57 eV, which makes the least direct gap 1.24 eV, as in HSE06. The band gap in HSE06 is 1.10 eV, and without phonons nothing is absorbed between the two.", "The transition across r²SCAN's least direct gap, at the zone-boundary point k = (1, 0, 0), is weak: its Kane energy 2|p|²/m is 0.05 eV, as a mean over polarisations. The first transition at that point whose mean Kane energy is 1 eV or more lies 2.03 eV higher.", "Direct absorption that is under 1 per μm, but can still matter in a thick piece, begins at the least direct gap of 1.24 eV.", "Some polarisation reaches 1 per μm at 2.17 eV, and at 2.60 eV all of them do, a spread of 0.43 eV. The first polarisation lies along b and the last at 56° from a, 90° apart.", "Up to 8 eV, the mean ε₂, smoothed by 0.1 eV, has peaks of 6.3 at 3.8 eV, 7.7 at 4.8 eV and 8.5 at 6.2 eV.", "Light of 589 nm lies above the direct gap, so the index there is the real part of a complex one, which we haven't tested and which can change fast with the wavelength. The mean index rises by 0.2060 from 656 to 486 nm, for an Abbe number of 8.5, which doesn't count, since the crystal absorbs at or near those wavelengths.", "Sunlight (AM1.5G) offers 44.3 mA/cm² above the band gap of 1.10 eV, of which a film 500 nm thick on a mirror, with no reflection at its front, absorbs 13.1 by direct transitions. With only the radiative loss of a perfect absorber with that gap, a film's efficiency would be 9.3%."]}, "run_times": {"this_property": ["HSE06 single point with band energies (8 atoms, 100 k-points, bands at 2 k-points): 42 s on 16 vCPUs (AMD EPYC).", "HSE06 single point (8 atoms, 100 k-points): 78 s on 16 vCPUs (AMD EPYC).", "r²SCAN single point with independent-particle optics, 2 runs (8 atoms, 180 k-points): 32 s (1 k-point for the optics, 18 empty bands) and 6.7 min (42 empty bands, k·p interpolation between the k-points) on 4 vCPUs (AMD EPYC).", "Together these used 61 vCPU-minutes."]}}